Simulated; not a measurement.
{"series": "the step X• + H₂ → X–H + H (X is the site's own atom), at the dangling bonds in a stack of SiO₂ on 4H-SiC(1-100)", "what_changes": "the site", "about": "These values are gathered from the members' own records, and the series may have further members that aren't given here. A pair of members is compared in the methods that have both. The methods disagree on it if two put it in opposite orders, each by more than any stated margin, and it's otherwise too close to tell if one is within that margin. Signs are counted likewise. A percentage is null where the mean size is within the margin. Agreement between methods doesn't show that they're right.", "quantities": [{"quantity": "the barrier from the start, in eV", "methods_and_checks": ["Plane-wave PAW DFT, with waves that fade out about a cutoff of 510 eV and end at 561, the one k-point (¼, ¼, ¼) and 0.01 eV of Gaussian smearing. A learned potential proposed each route, and r²SCAN and HSE06 each relaxed its ends and its elastic band, unless a member's note says otherwise. The other hybrids are single points on HSE06's path, and the other functionals on r²SCAN's. Each member has its own lowest route, so the partner atoms can differ, as well as what the series changes. A route has a start and an end. Each is this route's own local minimum, with the reactants or the products side by side, and their lowest form can lie well under it. A site alone was relaxed once from the clean stack's structure, with no search for lower forms. Against 10 measured activation energies of H₂'s reaction with dangling bonds and of the H's loss, with zero-point terms, HSE06 was 0.35 eV off on average (16% of their size). That missed our marks, but beat predicting no change between like cases. The others' mean misses were: HISS 0.36 eV (17%), r²SCAN 0.39 eV (18%). At the Si and Ge of a channel, its barriers counted from H₂ in the gas were on average 0.33 eV too low (21%), and its energies to free an H atom 0.48 eV too high (18%). Some of the measured barriers count from H₂ dissolved in the oxide, which could move that first error by 0.1 eV (6%) either way. Those are all in Si, SiGe, SiC or SiO₂, and no other material's, passivant's or step's energy was checked."], "members": [{"member": "a dangling bond on C, backed by three Si, at H161, 0.2 Å into the 4H-SiC from interface 1, 4H-SiC(1-100) under SiO₂", "HSE06": 0.5, "HISS": 0.58, "LC-ωPBE": 0.59, "r²SCAN": 0.51, "r²SCAN+rVV10": 0.5, "RPBE": 0.61}, {"member": "a dangling bond on C, backed by three Si, at H163, 1.2 Å into the 4H-SiC from interface 2, 4H-SiC(1-100) under SiO₂", "HSE06": 0.77, "HISS": 0.83, "LC-ωPBE": 0.83, "r²SCAN": 0.75, "r²SCAN+rVV10": 0.71, "RPBE": 1.01}, {"member": "a dangling bond on Si, backed by three C, at H162, 0.2 Å into the 4H-SiC from interface 1, 4H-SiC(1-100) under SiO₂", "note": "In HSE06 and r²SCAN the end reacted as it relaxed, so it was relaxed again with H266–H267 held apart, at about a learned potential's distance. It is no minimum, and energies that count from it depend on that distance. In HSE06 and r²SCAN the program warned that the band's barrier is doubtful. In HSE06 and r²SCAN no point of the path is higher than its end, which stands for the top.", "HSE06": 0.96, "HISS": 0.91, "LC-ωPBE": 0.89, "r²SCAN": 0.91, "r²SCAN+rVV10": 0.89, "RPBE": 1.17}, {"member": "a dangling bond on Si, backed by three C, at H164, 0.3 Å into the 4H-SiC from interface 2, 4H-SiC(1-100) under SiO₂", "note": "In HSE06 the end lies under 0.03 eV below the top, and so is hardly a minimum. In r²SCAN the end reacted as it relaxed, so it was relaxed again with H266–H267 held apart, at about a learned potential's distance. It is no minimum, and energies that count from it depend on that distance. In r²SCAN the program warned that the band's barrier is doubtful. In r²SCAN no point of the path is higher than its end, which stands for the top.", "HSE06": 0.74, "HISS": 0.7, "LC-ωPBE": 0.69, "r²SCAN": 0.75, "r²SCAN+rVV10": 0.74, "RPBE": 0.92}], "agreement": {"margin": 0.05, "all methods": {"on_each_member's_sign": {"agree": 4, "disagree": 0}, "on_each_pair's_order": {"agree": 5, "disagree": 0, "too_close_to_tell": 1}}, "HISS against HSE06": {"on_each_member's_sign": {"agree": 4, "disagree": 0}, "on_each_pair's_order": {"agree": 5, "disagree": 0, "too_close_to_tell": 1}, "mean_difference": 0.0125, "mean_absolute_difference_as_percent_of_the_mean_size": 7.7, "mean_absolute_difference_in_changes_between_members_as_percent_of_their_mean_size": 34.8}, "LC-ωPBE against HSE06": {"on_each_member's_sign": {"agree": 4, "disagree": 0}, "on_each_pair's_order": {"agree": 5, "disagree": 0, "too_close_to_tell": 1}, "mean_difference": 0.0075, "mean_absolute_difference_as_percent_of_the_mean_size": 9.1, "mean_absolute_difference_in_changes_between_members_as_percent_of_their_mean_size": 41.8}, "r²SCAN against HSE06": {"on_each_member's_sign": {"agree": 4, "disagree": 0}, "on_each_pair's_order": {"agree": 5, "disagree": 0, "too_close_to_tell": 1}, "mean_difference": -0.0125, "mean_absolute_difference_as_percent_of_the_mean_size": 3.0, "mean_absolute_difference_in_changes_between_members_as_percent_of_their_mean_size": 14.9}, "r²SCAN+rVV10 against HSE06": {"on_each_member's_sign": {"agree": 4, "disagree": 0}, "on_each_pair's_order": {"agree": 5, "disagree": 0, "too_close_to_tell": 1}, "mean_difference": -0.0325, "mean_absolute_difference_as_percent_of_the_mean_size": 4.4, "mean_absolute_difference_in_changes_between_members_as_percent_of_their_mean_size": 19.1}, "RPBE against HSE06": {"on_each_member's_sign": {"agree": 4, "disagree": 0}, "on_each_pair's_order": {"agree": 5, "disagree": 0, "too_close_to_tell": 1}, "mean_difference": 0.185, "mean_absolute_difference_as_percent_of_the_mean_size": 24.9, "mean_absolute_difference_in_changes_between_members_as_percent_of_their_mean_size": 29.8}}}, {"quantity": "the reverse barrier, in eV", "methods_and_checks": ["Plane-wave PAW DFT, with waves that fade out about a cutoff of 510 eV and end at 561, the one k-point (¼, ¼, ¼) and 0.01 eV of Gaussian smearing. A learned potential proposed each route, and r²SCAN and HSE06 each relaxed its ends and its elastic band, unless a member's note says otherwise. The other hybrids are single points on HSE06's path, and the other functionals on r²SCAN's. Each member has its own lowest route, so the partner atoms can differ, as well as what the series changes. A route has a start and an end. Each is this route's own local minimum, with the reactants or the products side by side, and their lowest form can lie well under it. A site alone was relaxed once from the clean stack's structure, with no search for lower forms. Against 10 measured activation energies of H₂'s reaction with dangling bonds and of the H's loss, with zero-point terms, HSE06 was 0.35 eV off on average (16% of their size). That missed our marks, but beat predicting no change between like cases. The others' mean misses were: HISS 0.36 eV (17%), r²SCAN 0.39 eV (18%). At the Si and Ge of a channel, its barriers counted from H₂ in the gas were on average 0.33 eV too low (21%), and its energies to free an H atom 0.48 eV too high (18%). Some of the measured barriers count from H₂ dissolved in the oxide, which could move that first error by 0.1 eV (6%) either way. Those are all in Si, SiGe, SiC or SiO₂, and no other material's, passivant's or step's energy was checked."], "members": [{"member": "a dangling bond on C, backed by three Si, at H161, 0.2 Å into the 4H-SiC from interface 1, 4H-SiC(1-100) under SiO₂", "HSE06": 0.5, "HISS": 0.59, "LC-ωPBE": 0.66, "r²SCAN": 0.39, "r²SCAN+rVV10": 0.4, "RPBE": 0.44}, {"member": "a dangling bond on C, backed by three Si, at H163, 1.2 Å into the 4H-SiC from interface 2, 4H-SiC(1-100) under SiO₂", "HSE06": 0.65, "HISS": 0.73, "LC-ωPBE": 0.81, "r²SCAN": 0.48, "r²SCAN+rVV10": 0.49, "RPBE": 0.57}, {"member": "a dangling bond on Si, backed by three C, at H162, 0.2 Å into the 4H-SiC from interface 1, 4H-SiC(1-100) under SiO₂", "note": "In HSE06 and r²SCAN the end reacted as it relaxed, so it was relaxed again with H266–H267 held apart, at about a learned potential's distance. It is no minimum, and energies that count from it depend on that distance. In HSE06 and r²SCAN the program warned that the band's barrier is doubtful. In HSE06 and r²SCAN no point of the path is higher than its end, which stands for the top.", "HSE06": 0.0, "HISS": 0.0, "LC-ωPBE": 0.0, "r²SCAN": 0.0, "r²SCAN+rVV10": 0.0, "RPBE": 0.0}, {"member": "a dangling bond on Si, backed by three C, at H164, 0.3 Å into the 4H-SiC from interface 2, 4H-SiC(1-100) under SiO₂", "note": "In HSE06 the end lies under 0.03 eV below the top, and so is hardly a minimum. In r²SCAN the end reacted as it relaxed, so it was relaxed again with H266–H267 held apart, at about a learned potential's distance. It is no minimum, and energies that count from it depend on that distance. In r²SCAN the program warned that the band's barrier is doubtful. In r²SCAN no point of the path is higher than its end, which stands for the top.", "HSE06": 0.01, "HISS": 0.04, "LC-ωPBE": 0.05, "r²SCAN": 0.0, "r²SCAN+rVV10": 0.0, "RPBE": 0.0}], "agreement": {"margin": 0.05, "all methods": {"on_each_member's_sign": {"agree": 2, "disagree": 0, "too_close_to_tell": 2}, "on_each_pair's_order": {"agree": 5, "disagree": 0, "too_close_to_tell": 1}}, "HISS against HSE06": {"on_each_member's_sign": {"agree": 2, "disagree": 0, "too_close_to_tell": 2}, "on_each_pair's_order": {"agree": 5, "disagree": 0, "too_close_to_tell": 1}, "mean_difference": 0.05, "mean_absolute_difference_as_percent_of_the_mean_size": 17.2, "mean_absolute_difference_in_changes_between_members_as_percent_of_their_mean_size": 13.1}, "LC-ωPBE against HSE06": {"on_each_member's_sign": {"agree": 2, "disagree": 0, "too_close_to_tell": 2}, "on_each_pair's_order": {"agree": 5, "disagree": 0, "too_close_to_tell": 1}, "mean_difference": 0.09, "mean_absolute_difference_as_percent_of_the_mean_size": 31.0, "mean_absolute_difference_in_changes_between_members_as_percent_of_their_mean_size": 24.6}, "r²SCAN against HSE06": {"on_each_member's_sign": {"agree": 2, "disagree": 0, "too_close_to_tell": 2}, "on_each_pair's_order": {"agree": 5, "disagree": 0, "too_close_to_tell": 1}, "mean_difference": -0.0725, "mean_absolute_difference_as_percent_of_the_mean_size": 25.0, "mean_absolute_difference_in_changes_between_members_as_percent_of_their_mean_size": 25.0}, "r²SCAN+rVV10 against HSE06": {"on_each_member's_sign": {"agree": 2, "disagree": 0, "too_close_to_tell": 2}, "on_each_pair's_order": {"agree": 5, "disagree": 0, "too_close_to_tell": 1}, "mean_difference": -0.0675, "mean_absolute_difference_as_percent_of_the_mean_size": 23.3, "mean_absolute_difference_in_changes_between_members_as_percent_of_their_mean_size": 23.4}, "RPBE against HSE06": {"on_each_member's_sign": {"agree": 2, "disagree": 0, "too_close_to_tell": 2}, "on_each_pair's_order": {"agree": 5, "disagree": 0, "too_close_to_tell": 1}, "mean_difference": -0.0375, "mean_absolute_difference_as_percent_of_the_mean_size": 12.9, "mean_absolute_difference_in_changes_between_members_as_percent_of_their_mean_size": 11.9}}}, {"quantity": "the reaction energy, in eV", "methods_and_checks": ["Plane-wave PAW DFT, with waves that fade out about a cutoff of 510 eV and end at 561, the one k-point (¼, ¼, ¼) and 0.01 eV of Gaussian smearing. A learned potential proposed each route, and r²SCAN and HSE06 each relaxed its ends and its elastic band, unless a member's note says otherwise. The other hybrids are single points on HSE06's path, and the other functionals on r²SCAN's. Each member has its own lowest route, so the partner atoms can differ, as well as what the series changes. A route has a start and an end. Each is this route's own local minimum, with the reactants or the products side by side, and their lowest form can lie well under it. A site alone was relaxed once from the clean stack's structure, with no search for lower forms. Against 10 measured activation energies of H₂'s reaction with dangling bonds and of the H's loss, with zero-point terms, HSE06 was 0.35 eV off on average (16% of their size). That missed our marks, but beat predicting no change between like cases. The others' mean misses were: HISS 0.36 eV (17%), r²SCAN 0.39 eV (18%). At the Si and Ge of a channel, its barriers counted from H₂ in the gas were on average 0.33 eV too low (21%), and its energies to free an H atom 0.48 eV too high (18%). Some of the measured barriers count from H₂ dissolved in the oxide, which could move that first error by 0.1 eV (6%) either way. Those are all in Si, SiGe, SiC or SiO₂, and no other material's, passivant's or step's energy was checked."], "members": [{"member": "a dangling bond on C, backed by three Si, at H161, 0.2 Å into the 4H-SiC from interface 1, 4H-SiC(1-100) under SiO₂", "HSE06": 0.0, "HISS": 0.0, "LC-ωPBE": -0.07, "r²SCAN": 0.12, "r²SCAN+rVV10": 0.09, "RPBE": 0.17}, {"member": "a dangling bond on C, backed by three Si, at H163, 1.2 Å into the 4H-SiC from interface 2, 4H-SiC(1-100) under SiO₂", "HSE06": 0.12, "HISS": 0.1, "LC-ωPBE": 0.01, "r²SCAN": 0.27, "r²SCAN+rVV10": 0.23, "RPBE": 0.44}, {"member": "a dangling bond on Si, backed by three C, at H162, 0.2 Å into the 4H-SiC from interface 1, 4H-SiC(1-100) under SiO₂", "note": "In HSE06 and r²SCAN the end reacted as it relaxed, so it was relaxed again with H266–H267 held apart, at about a learned potential's distance. It is no minimum, and energies that count from it depend on that distance. In HSE06 and r²SCAN the program warned that the band's barrier is doubtful. In HSE06 and r²SCAN no point of the path is higher than its end, which stands for the top.", "HSE06": 0.96, "HISS": 0.91, "LC-ωPBE": 0.89, "r²SCAN": 0.91, "r²SCAN+rVV10": 0.89, "RPBE": 1.17}, {"member": "a dangling bond on Si, backed by three C, at H164, 0.3 Å into the 4H-SiC from interface 2, 4H-SiC(1-100) under SiO₂", "note": "In HSE06 the end lies under 0.03 eV below the top, and so is hardly a minimum. In r²SCAN the end reacted as it relaxed, so it was relaxed again with H266–H267 held apart, at about a learned potential's distance. It is no minimum, and energies that count from it depend on that distance. In r²SCAN the program warned that the band's barrier is doubtful. In r²SCAN no point of the path is higher than its end, which stands for the top.", "HSE06": 0.73, "HISS": 0.66, "LC-ωPBE": 0.64, "r²SCAN": 0.75, "r²SCAN+rVV10": 0.74, "RPBE": 0.92}], "agreement": {"margin": 0.05, "all methods": {"on_each_member's_sign": {"agree": 2, "disagree": 1, "too_close_to_tell": 1}, "on_each_pair's_order": {"agree": 6, "disagree": 0}}, "HISS against HSE06": {"on_each_member's_sign": {"agree": 3, "disagree": 0, "too_close_to_tell": 1}, "on_each_pair's_order": {"agree": 6, "disagree": 0}, "mean_difference": -0.035, "mean_absolute_difference_as_percent_of_the_mean_size": 7.7, "mean_absolute_difference_in_changes_between_members_as_percent_of_their_mean_size": 6.9}, "LC-ωPBE against HSE06": {"on_each_member's_sign": {"agree": 2, "disagree": 0, "too_close_to_tell": 2}, "on_each_pair's_order": {"agree": 6, "disagree": 0}, "mean_difference": -0.085, "mean_absolute_difference_as_percent_of_the_mean_size": 18.8, "mean_absolute_difference_in_changes_between_members_as_percent_of_their_mean_size": 4.0}, "r²SCAN against HSE06": {"on_each_member's_sign": {"agree": 3, "disagree": 0, "too_close_to_tell": 1}, "on_each_pair's_order": {"agree": 6, "disagree": 0}, "mean_difference": 0.06, "mean_absolute_difference_as_percent_of_the_mean_size": 18.8, "mean_absolute_difference_in_changes_between_members_as_percent_of_their_mean_size": 20.1}, "r²SCAN+rVV10 against HSE06": {"on_each_member's_sign": {"agree": 3, "disagree": 0, "too_close_to_tell": 1}, "on_each_pair's_order": {"agree": 6, "disagree": 0}, "mean_difference": 0.035, "mean_absolute_difference_as_percent_of_the_mean_size": 15.5, "mean_absolute_difference_in_changes_between_members_as_percent_of_their_mean_size": 17.8}, "RPBE against HSE06": {"on_each_member's_sign": {"agree": 3, "disagree": 0, "too_close_to_tell": 1}, "on_each_pair's_order": {"agree": 6, "disagree": 0}, "mean_difference": 0.223, "mean_absolute_difference_as_percent_of_the_mean_size": 49.2, "mean_absolute_difference_in_changes_between_members_as_percent_of_their_mean_size": 13.5}}}, {"quantity": "the top's height over the separated reactants, with the site neutral, any molecule in the gas and any carrier at the band edge of 4H-SiC, in eV", "methods_and_checks": ["Plane-wave PAW DFT, with waves that fade out about a cutoff of 510 eV and end at 561, the one k-point (¼, ¼, ¼) and 0.01 eV of Gaussian smearing. A learned potential proposed each route, and r²SCAN and HSE06 each relaxed its ends and its elastic band, unless a member's note says otherwise. The other hybrids are single points on HSE06's path, and the other functionals on r²SCAN's. Each member has its own lowest route, so the partner atoms can differ, as well as what the series changes. A route has a start and an end. Each is this route's own local minimum, with the reactants or the products side by side, and their lowest form can lie well under it. A site alone was relaxed once from the clean stack's structure, with no search for lower forms. Against 10 measured activation energies of H₂'s reaction with dangling bonds and of the H's loss, with zero-point terms, HSE06 was 0.35 eV off on average (16% of their size). That missed our marks, but beat predicting no change between like cases. The others' mean misses were: HISS 0.36 eV (17%), r²SCAN 0.39 eV (18%). At the Si and Ge of a channel, its barriers counted from H₂ in the gas were on average 0.33 eV too low (21%), and its energies to free an H atom 0.48 eV too high (18%). Some of the measured barriers count from H₂ dissolved in the oxide, which could move that first error by 0.1 eV (6%) either way. Those are all in Si, SiGe, SiC or SiO₂, and no other material's, passivant's or step's energy was checked."], "members": [{"member": "a dangling bond on C, backed by three Si, at H161, 0.2 Å into the 4H-SiC from interface 1, 4H-SiC(1-100) under SiO₂", "HSE06": 0.53, "HISS": 0.6, "LC-ωPBE": 0.63, "r²SCAN": 0.49, "r²SCAN+rVV10": 0.38, "RPBE": 0.75}, {"member": "a dangling bond on C, backed by three Si, at H163, 1.2 Å into the 4H-SiC from interface 2, 4H-SiC(1-100) under SiO₂", "HSE06": 0.76, "HISS": 0.81, "LC-ωPBE": 0.84, "r²SCAN": 0.72, "r²SCAN+rVV10": 0.61, "RPBE": 1.06}, {"member": "a dangling bond on Si, backed by three C, at H162, 0.2 Å into the 4H-SiC from interface 1, 4H-SiC(1-100) under SiO₂", "note": "In HSE06 and r²SCAN the end reacted as it relaxed, so it was relaxed again with H266–H267 held apart, at about a learned potential's distance. It is no minimum, and energies that count from it depend on that distance. In HSE06 and r²SCAN the program warned that the band's barrier is doubtful. In HSE06 and r²SCAN no point of the path is higher than its end, which stands for the top.", "HSE06": 0.99, "HISS": 0.93, "LC-ωPBE": 0.94, "r²SCAN": 0.89, "r²SCAN+rVV10": 0.77, "RPBE": 1.32}, {"member": "a dangling bond on Si, backed by three C, at H164, 0.3 Å into the 4H-SiC from interface 2, 4H-SiC(1-100) under SiO₂", "note": "In HSE06 the end lies under 0.03 eV below the top, and so is hardly a minimum. In r²SCAN the end reacted as it relaxed, so it was relaxed again with H266–H267 held apart, at about a learned potential's distance. It is no minimum, and energies that count from it depend on that distance. In r²SCAN the program warned that the band's barrier is doubtful. In r²SCAN no point of the path is higher than its end, which stands for the top.", "HSE06": 0.92, "HISS": 0.84, "LC-ωPBE": 0.88, "r²SCAN": 0.87, "r²SCAN+rVV10": 0.75, "RPBE": 1.33}], "agreement": {"margin": 0.05, "all methods": {"on_each_member's_sign": {"agree": 4, "disagree": 0}, "on_each_pair's_order": {"agree": 4, "disagree": 0, "too_close_to_tell": 2}}, "HISS against HSE06": {"on_each_member's_sign": {"agree": 4, "disagree": 0}, "on_each_pair's_order": {"agree": 5, "disagree": 0, "too_close_to_tell": 1}, "mean_difference": -0.005, "mean_absolute_difference_as_percent_of_the_mean_size": 8.1, "mean_absolute_difference_in_changes_between_members_as_percent_of_their_mean_size": 36.4}, "LC-ωPBE against HSE06": {"on_each_member's_sign": {"agree": 4, "disagree": 0}, "on_each_pair's_order": {"agree": 5, "disagree": 0, "too_close_to_tell": 1}, "mean_difference": 0.0225, "mean_absolute_difference_as_percent_of_the_mean_size": 8.4, "mean_absolute_difference_in_changes_between_members_as_percent_of_their_mean_size": 37.0}, "r²SCAN against HSE06": {"on_each_member's_sign": {"agree": 4, "disagree": 0}, "on_each_pair's_order": {"agree": 5, "disagree": 0, "too_close_to_tell": 1}, "mean_difference": -0.0575, "mean_absolute_difference_as_percent_of_the_mean_size": 7.2, "mean_absolute_difference_in_changes_between_members_as_percent_of_their_mean_size": 12.3}, "r²SCAN+rVV10 against HSE06": {"on_each_member's_sign": {"agree": 4, "disagree": 0}, "on_each_pair's_order": {"agree": 5, "disagree": 0, "too_close_to_tell": 1}, "mean_difference": -0.173, "mean_absolute_difference_as_percent_of_the_mean_size": 21.6, "mean_absolute_difference_in_changes_between_members_as_percent_of_their_mean_size": 14.9}, "RPBE against HSE06": {"on_each_member's_sign": {"agree": 4, "disagree": 0}, "on_each_pair's_order": {"agree": 5, "disagree": 0, "too_close_to_tell": 1}, "mean_difference": 0.315, "mean_absolute_difference_as_percent_of_the_mean_size": 39.4, "mean_absolute_difference_in_changes_between_members_as_percent_of_their_mean_size": 39.0}}}, {"quantity": "the reaction energy between the separated reactants and products, in eV", "methods_and_checks": ["Plane-wave PAW DFT, with waves that fade out about a cutoff of 510 eV and end at 561, the one k-point (¼, ¼, ¼) and 0.01 eV of Gaussian smearing. A learned potential proposed each route, and r²SCAN and HSE06 each relaxed its ends and its elastic band, unless a member's note says otherwise. The other hybrids are single points on HSE06's path, and the other functionals on r²SCAN's. Each member has its own lowest route, so the partner atoms can differ, as well as what the series changes. A route has a start and an end. Each is this route's own local minimum, with the reactants or the products side by side, and their lowest form can lie well under it. A site alone was relaxed once from the clean stack's structure, with no search for lower forms. Against 10 measured activation energies of H₂'s reaction with dangling bonds and of the H's loss, with zero-point terms, HSE06 was 0.35 eV off on average (16% of their size). That missed our marks, but beat predicting no change between like cases. The others' mean misses were: HISS 0.36 eV (17%), r²SCAN 0.39 eV (18%). At the Si and Ge of a channel, its barriers counted from H₂ in the gas were on average 0.33 eV too low (21%), and its energies to free an H atom 0.48 eV too high (18%). Some of the measured barriers count from H₂ dissolved in the oxide, which could move that first error by 0.1 eV (6%) either way. Those are all in Si, SiGe, SiC or SiO₂, and no other material's, passivant's or step's energy was checked."], "members": [{"member": "a dangling bond on C, backed by three Si, at H161, 0.2 Å into the 4H-SiC from interface 1, 4H-SiC(1-100) under SiO₂", "HSE06": 0.0, "HISS": 0.0, "LC-ωPBE": -0.05, "r²SCAN": 0.18, "r²SCAN+rVV10": 0.14, "RPBE": 0.22}, {"member": "a dangling bond on C, backed by three Si, at H163, 1.2 Å into the 4H-SiC from interface 2, 4H-SiC(1-100) under SiO₂", "HSE06": 0.11, "HISS": 0.08, "LC-ωPBE": 0.01, "r²SCAN": 0.3, "r²SCAN+rVV10": 0.25, "RPBE": 0.39}, {"member": "a dangling bond on Si, backed by three C, at H162, 0.2 Å into the 4H-SiC from interface 1, 4H-SiC(1-100) under SiO₂", "note": "In HSE06 and r²SCAN the end reacted as it relaxed, so it was relaxed again with H266–H267 held apart, at about a learned potential's distance. It is no minimum, and energies that count from it depend on that distance. In HSE06 and r²SCAN the program warned that the band's barrier is doubtful. In HSE06 and r²SCAN no point of the path is higher than its end, which stands for the top.", "HSE06": 0.67, "HISS": 0.6, "LC-ωPBE": 0.57, "r²SCAN": 0.78, "r²SCAN+rVV10": 0.74, "RPBE": 0.91}, {"member": "a dangling bond on Si, backed by three C, at H164, 0.3 Å into the 4H-SiC from interface 2, 4H-SiC(1-100) under SiO₂", "note": "In HSE06 the end lies under 0.03 eV below the top, and so is hardly a minimum. In r²SCAN the end reacted as it relaxed, so it was relaxed again with H266–H267 held apart, at about a learned potential's distance. It is no minimum, and energies that count from it depend on that distance. In r²SCAN the program warned that the band's barrier is doubtful. In r²SCAN no point of the path is higher than its end, which stands for the top.", "HSE06": 0.76, "HISS": 0.66, "LC-ωPBE": 0.65, "r²SCAN": 0.87, "r²SCAN+rVV10": 0.84, "RPBE": 1.03}], "agreement": {"margin": 0.05, "all methods": {"on_each_member's_sign": {"agree": 2, "disagree": 0, "too_close_to_tell": 2}, "on_each_pair's_order": {"agree": 6, "disagree": 0}}, "HISS against HSE06": {"on_each_member's_sign": {"agree": 3, "disagree": 0, "too_close_to_tell": 1}, "on_each_pair's_order": {"agree": 6, "disagree": 0}, "mean_difference": -0.05, "mean_absolute_difference_as_percent_of_the_mean_size": 13.0, "mean_absolute_difference_in_changes_between_members_as_percent_of_their_mean_size": 12.0}, "LC-ωPBE against HSE06": {"on_each_member's_sign": {"agree": 2, "disagree": 0, "too_close_to_tell": 2}, "on_each_pair's_order": {"agree": 6, "disagree": 0}, "mean_difference": -0.09, "mean_absolute_difference_as_percent_of_the_mean_size": 23.4, "mean_absolute_difference_in_changes_between_members_as_percent_of_their_mean_size": 6.3}, "r²SCAN against HSE06": {"on_each_member's_sign": {"agree": 3, "disagree": 0, "too_close_to_tell": 1}, "on_each_pair's_order": {"agree": 6, "disagree": 0}, "mean_difference": 0.147, "mean_absolute_difference_as_percent_of_the_mean_size": 38.3, "mean_absolute_difference_in_changes_between_members_as_percent_of_their_mean_size": 10.9}, "r²SCAN+rVV10 against HSE06": {"on_each_member's_sign": {"agree": 3, "disagree": 0, "too_close_to_tell": 1}, "on_each_pair's_order": {"agree": 6, "disagree": 0}, "mean_difference": 0.107, "mean_absolute_difference_as_percent_of_the_mean_size": 27.9, "mean_absolute_difference_in_changes_between_members_as_percent_of_their_mean_size": 9.5}, "RPBE against HSE06": {"on_each_member's_sign": {"agree": 3, "disagree": 0, "too_close_to_tell": 1}, "on_each_pair's_order": {"agree": 6, "disagree": 0}, "mean_difference": 0.253, "mean_absolute_difference_as_percent_of_the_mean_size": 65.6, "mean_absolute_difference_in_changes_between_members_as_percent_of_their_mean_size": 7.4}}}]}